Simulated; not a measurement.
{"formula": "SmUO4", "space_group": "R-3m", "property": "band gap", "method": {"name": "HSE06, without phonons or spin–orbit coupling", "program": "our DFT code", "known_error": "We have no test on such magnets, and in our tests on four magnetic dioxides of actinides HSE06 missed the measured gap by 0.3 eV on average."}, "notes": ["Whether the gap is direct is judged in the zone of the magnetic cell, which is twice as large as the crystal's primitive cell and folds its bands.", "Real 4f levels can lie within the gap, and absorb light below it.", "Spin–orbit coupling, which is left out, splits a partly filled f shell, and may change this gap markedly.", "The remaining notes are on the crystal's structure and ground state.", "Sm is calculated as trivalent, with its 4f electrons held in the core, so their moment and levels are left out. Its PAW file is pslibrary's, regenerated with an added f projector that was set by agreement with VASP.", "Sm's empty 4f level may really lie below the conduction band, and narrow the gap.", "The ground state's moments on uranium are the spins alone, without the orbital moments that spin–orbit coupling brings. The real moments on uranium, and their order, may be quite different, or they may vanish.", "An order of f orbitals can distort a crystal far more here than it really does.", "The ground state's band edges weren't searched for again with spin–orbit coupling, so its gap with that may be too wide. VASP's runs for spin–orbit coupling didn't start from the ground state's filling of the orbitals, and with a U they may have ended in others.", "The ground state's values with spin–orbit coupling are our DFT code's without it, plus the changes that VASP finds in r²SCAN+U, since our DFT code can't add it with our PAW files that hold 4f electrons in the core.", "r²SCAN+U can choose the wrong magnetic order, or give one to a crystal that really has none."], "caution": "The crystal's structure or ground state is in some doubt; see the notes after the results.", "structure": {"cell": {"a": 3.898, "c": 18.21}, "sites": [["Sm", "3a", 0, 0, 0], ["U", "3b", 0, 0, 0.5], ["O", "6c", 0, 0, 0.133], ["O", "6c", 0, 0, 0.3828]], "relaxed_in": "r²SCAN+U (U = 1 eV on uranium)", "starting_structure": "a calculated one from the Alexandria database"}, "values": {"band_gap_eV": 2.74, "gap_type": "indirect", "least_direct_gap_eV": 2.89, "band_gap_with_spin_orbit_eV": null, "sizes_of_the_largest_moments_within_atomic_spheres_μB": {"U": 0.86}}, "ground_state": {"method": "r²SCAN+U", "program": "our DFT code", "energy_above_hull_meV_per_atom": 0, "band_gap_eV": 1.43, "band_gap_with_spin_orbit_eV": 1.14, "magnetic_order_without_4f_moments": "antiferromagnetic"}, "notes_on_the_results": {"notes": ["HSE06 with spin–orbit coupling isn't set up here for magnets. The change that the coupling makes in VASP's r²SCAN+U would leave a gap of 2.45 eV, but what it does to this partly filled shell there needn't hold in HSE06.", "The remaining notes are on the crystal's structure and ground state.", "Learned potentials relaxed some other structures of this formula and put them higher, and DFT didn't calculate them, so one may still be lower.", "An order of the f orbitals strains the crystal by up to 1.8% and shifts atoms by up to 0.02 Å, which is averaged out in the structure that is given."]}, "run_times": {"this_property": ["Our DFT code, HSE06 single point with band energies, 2 runs (12 atoms, 56 k-points, bands at 4 k-points, spin-polarised): 8.4 to 8.6 min each on 16 vCPUs (Intel Xeon).", "Our DFT code, PBEsol+U single point, 2 runs (12 atoms, 16 k-points, spin-polarised): 10 to 27 s each on 4 vCPUs (Intel Xeon).", "Our DFT code, PBEsol+U search for the lowest filling of the orbitals (12 atoms, 16 k-points, spin-polarised, light settings): 51 s on 4 vCPUs (Intel Xeon).", "Together these used 4.6 vCPU-hours."]}}